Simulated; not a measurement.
{"formula": "La5Al2Ge", "space_group": "I4/mcm", "property": "Bader charges", "method": {"name": "r²SCAN, with Bader's analysis of the density", "program": "our DFT code", "known_error": "In our tests on over 100 crystals, our DFT code's and VASP's mean charges of an element differed by 0.01 e in the median, and by about 0.3 e at most, in perchlorates, where our DFT code's match a calculation with all the electrons."}, "notes": ["Sites are numbered by element in the order of the structure's list, and are given only where an element's atoms differ by 0.05 e or more.", "A Bader charge is not an oxidation state: in a salt it's usually smaller, and in an alloy it also counts how the atoms share the space.", "Our own script averages the atoms' charges, and gives any maximum of the density on a bond between two like atoms of a non-metal or metalloid to those atoms."], "caution": "Some of these results are doubtful; see the notes after them.", "structure": {"cell": {"a": 8.584, "c": 13.017}, "sites": [["La", "4c", 0, 0, 0], ["La", "16l", 0.1739, 0.6739, 0.1537], ["Al", "8h", 0.3834, 0.8834, 0], ["Ge", "4a", 0, 0, 0.25]], "relaxed_in": "r²SCAN", "starting_structure": "a calculated one from the Alexandria database"}, "values": {"mean_charges_e": null}, "ground_state": {"method": "r²SCAN", "program": "our DFT code", "energy_above_hull_meV_per_atom": 36, "magnetic_order": "ferrimagnetic", "kind_of_order_is_decided_in_this_method": false}, "notes_on_the_results": {"notes": ["A run for this analysis departs from the ground state's: a moment differs by 0.22 μB. So one of the two isn't converged, or they are in different states. For that reason its figures, which follow, don't count as the crystal's values.", "Bader charges, in e, as each element's mean: La +0.97, Al −1.48 and Ge −1.90.", "Where an element's atoms differ, their charges by site are: La1 +1.18 and La2 +0.92.", "The atoms' regions have mean volumes, in Å³, of: La 27.7, Al 32.6 and Ge 36.0.", "The remaining notes are on the crystal's structure and ground state.", "The magnetic order is undecided, since the lowest states are too close to rank with confidence. DFT often gives a metal weak moments that the real one lacks, so this one's may not be real."]}, "run_times": {"this_property": ["Our DFT code, r²SCAN single point with Bader charges, 2 runs (16 atoms, 200 k-points, spin-polarised): 56 to 67 s each on 16 vCPUs (AMD EPYC)."]}}